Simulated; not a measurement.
{"formula": "Fe2RhAu", "space_group": "P4/mmm", "property": "magnetic ground state among collinear orders", "method": {"name": "r²SCAN", "program": "dft", "known_error": "On metals of V to Ni other than oxides and halides in our tests, it told rightly whether a magnet has a net moment or is an antiferromagnet in 82 of 96, made strong magnets' net moments 14% too large on average, and gave moments to 13 of 22 that have no magnetic order. Its competing phases and elements may have used any of our builds. Put on one zero, their energies agreed within 0.13 meV per atom in nine of ten, but about one magnetic run in fifty ended in another state."}, "notes": ["The moments are spins alone, and a site's is that within a sphere whose radius is about 0.4 of its atom's shortest bond.", "The values with spin–orbit coupling rest on a further run, with no atom moved and the spins started along c. All the others leave it out.", "Moments that are too large can reverse the polarisation's sign, as they do in iron.", "r²SCAN puts the magnetic metals Cr, Fe and Co too low in energy beside many of their compounds, so one that has been made can seem unstable, most of all where that element is among its competing phases.", "In our tests r²SCAN made most magnetic metals' net moments too large, a few by over half. A weak moment can be several times too large, and even a large one may not be real.", "The magnetic orders were compared without spin–orbit coupling, which is strong on Rh, and can change which is lowest."], "caution": "Some of these results are doubtful; see the notes after them.", "structure": {"cell": {"a": 3.881, "c": 3.727}, "sites": [["Fe", "2e", 0, 0.5, 0.5], ["Rh", "1a", 0, 0, 0], ["Au", "1c", 0.5, 0.5, 0]], "relaxed_in": "r²SCAN", "starting_structure": "a calculated one from the Alexandria database"}, "values": {"magnetic_order": "ferromagnetic", "kind_of_order_is_decided_in_this_method": true, "net_moment_μB_per_formula_unit": 7.21, "magnetisation_T": 1.5, "site_moments_μB": {"Fe": 3.26, "Rh": 0.81, "Au": 0.15}, "spin_polarisation_at_fermi_level_percent": -56, "with_spin_orbit": {"sizes_of_spin_moments_μB": {"Fe": 3.27, "Rh": 0.81, "Au": 0.16}, "net_spin_moment_μB_per_formula_unit": 7.22}, "without_it_on_the_same_k_points": {"sizes_of_spin_moments_μB": {"Fe": 3.27, "Rh": 0.82, "Au": 0.15}, "net_spin_moment_μB_per_formula_unit": 7.23}, "list_of_orders": [{"order": "parallel spins", "energy_meV_per_magnetic_atom": 0}, {"order": "spins opposed in none of the Fe–Fe pairs at 2.75 Å, half at 3.72 Å and none at 3.89 Å", "energy_meV_per_magnetic_atom": 50}, {"order": "spins opposed in none of the Fe–Fe pairs at 2.75 Å, all at 3.72 Å and none at 3.89 Å", "energy_meV_per_magnetic_atom": 84}, {"order": "spins opposed in half of the Fe–Fe pairs at 2.75 Å, none at 3.72 Å and all at 3.89 Å", "energy_meV_per_magnetic_atom": 95}, {"order": "spins opposed in all of the Fe–Fe pairs at 2.75 Å, all at 3.72 Å and none at 3.89 Å", "energy_meV_per_magnetic_atom": 152}]}, "ground_state": {"method": "r²SCAN", "program": "dft", "energy_above_hull_meV_per_atom": 97}, "notes_on_the_results": {"notes": ["By their coarse meshes of k-points, the list's energies can be several meV off.", "The polarisation is averaged over about 0.1 eV, and is negative since it favours the minority spin.", "This is the lowest state found from 12 collinear starts. The list's distances and energies, per Fe, are from rougher runs with fewer k-points, on the structure relaxed from parallel spins. With the two compared states relaxed and with the full k-points, the best other state of short period (spins opposed in none of the pairs at 2.75 Å, all at 3.72 Å and none at 3.89 Å) lies 88 meV per Fe higher. An order that turns over less often, as with two layers up and two down, or unevenly, as with one spin in four, lies closer to parallel spins, at +50 meV per Fe in the rougher runs, but isn't counted as the best other state. The list leaves out further states, from +204 up."]}}